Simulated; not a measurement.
{"formula": "ScCo2Zn4", "space_group": "I4/mmm", "property": "Bader charges", "method": {"name": "r²SCAN, with Bader's analysis of the density", "program": "our DFT code", "known_error": "In our tests on over 100 crystals, our DFT code's and VASP's mean charges of an element differed by 0.01 e in the median, and by about 0.3 e at most, in perchlorates, where our DFT code's match a calculation with all the electrons."}, "notes": ["A Bader charge is not an oxidation state: in a salt it's usually smaller, and in an alloy it also counts how the atoms share the space.", "Our own script averages the atoms' charges, and gives any maximum of the density on a bond between two like atoms of a non-metal or metalloid to those atoms.", "Electrons between the atoms, as in an electride, count as an atom's unless the density has a maximum there.", "The remaining notes are on the crystal's structure and ground state.", "r²SCAN puts the magnetic metals Cr, Fe and Co too low in energy beside many of their compounds, so one that has been made can seem unstable, most of all where that element is among its competing phases.", "r²SCAN can give a metal moments that are too large, or that the real one lacks, and can choose the wrong order."], "values": {"mean_charges_e": {"Sc": 1.55, "Co": -0.17, "Zn": -0.3}, "mean_basin_volumes_Å3": {"Sc": 11.2, "Co": 13.4, "Zn": 14.7}}, "structure": {"cell": {"a": 6.331, "c": 4.826}, "sites": [["Sc", "2a", 0, 0, 0], ["Co", "4d", 0, 0.5, 0.25], ["Zn", "8h", 0.3049, 0.3049, 0]], "relaxed_in": "r²SCAN", "starting_structure": "a calculated one from the Alexandria database"}, "ground_state": {"method": "r²SCAN", "program": "our DFT code", "energy_above_hull_meV_per_atom": 20, "magnetic_order": "antiferromagnetic"}, "run_times": {"this_property": ["Our DFT code, r²SCAN single point with Bader charges (28 atoms, 320 k-points, spin-polarised): 2.2 min on 16 vCPUs (AMD EPYC)."]}}